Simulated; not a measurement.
{"formula": "Ti3Ta2B6", "space_group": "Cmmm", "property": "plasma frequency and Fermi velocity", "method": {"name": "r²SCAN", "program": "The DFT code and BoltzTraP2 26.3.1", "known_error": "In our tests on 28 metals, its plasma frequencies missed the measured ones by 13% in the median and were mostly too high, most of all in the magnets Fe and FeSn, at 1.7 and 2.6 times the measured."}, "notes": ["BoltzTraP2 interpolated the bands from 818 irreducible k-points. The sums over the Fermi surface are at 300 K, without spin–orbit coupling. The plasma frequency is Drude's, unscreened. All electrons are taken to have one mean free path λ, which isn't calculated. Correlations that make electrons heavier are left out."], "structure": {"cell": {"a": 3.066, "b": 22.432, "c": 3.275}, "sites": [["Ti", "2a", 0, 0, 0], ["Ti", "4j", 0, 0.1951, 0.5], ["Ta", "4i", 0, 0.3849, 0], ["B", "4i", 0, 0.2718, 0], ["B", "4j", 0, 0.0815, 0.5], ["B", "4j", 0, 0.461, 0.5]], "relaxed_in": "r²SCAN", "starting_structure": "a calculated one from the Open Quantum Materials Database"}, "values": {"plasma_frequency_eV": 4.18, "rms_fermi_velocity_1e5_m_per_s": 4.74, "resistivity_times_mean_free_path_1e-16_ohm_m2": 14.5, "lowest_plasma_frequency_eV": 3.07, "highest_plasma_frequency_eV": 5.65, "resistivity_times_mean_free_path_along_best_axis_1e-16_ohm_m2": 8.13, "resistivity_times_mean_free_path_along_worst_axis_1e-16_ohm_m2": 25.5}, "ground_state": {"method": "r²SCAN", "program": "dft", "energy_above_hull_meV_per_atom": 11, "magnetic_order": "none"}, "notes_on_the_results": {"notes": ["The plasma frequency is 5.65 eV along a, 3.32 along c and 3.07 along b, with a root mean square of 4.18. On their own k-mesh, these sums have 0.31 states per eV and atom at the Fermi level.", "The resistivity times λ is 8.13 × 10⁻¹⁶ Ω m² along a, 22.5 along c and 25.5 along b, with a harmonic mean of 14.5.", "The remaining notes are on the crystal's structure and ground state.", "Another structure of this formula, one from OQMD in space group Cmmm too but with its atoms arranged differently, lies 9 meV per atom below the crystal."]}, "run_times": {"this_property": ["r²SCAN single point with band energies, 5 runs (11 atoms, 560 k-points): from 9 s (bands at 320 k-points) to 17 s (bands at 417 k-points) on 16 vCPUs (Intel Xeon), summing to 67 s.", "BoltzTraP2, band interpolation and Boltzmann transport, 3 runs (11 atoms, 5 bands): from 5 s (128 irreducible k-points) to 6 s (818 irreducible k-points) on 4 vCPUs, summing to 17 s.", "Together these used 19 vCPU-minutes."]}}